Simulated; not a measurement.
{"material": "amorphous As₃₅Te₆₅", "family": "chalcogenide glasses", "design": {"Ge": 0, "As": 35, "Sb": 0, "Si": 0, "Ga": 0, "chalcogens": {"Te": 100}}, "nominal_atomic_percent": {"As": 35, "Te": 65.0}, "method": "A learned potential (a NEP fitted to r²SCAN-D3) cooled 16 melts of about 400 atoms from 1400 K at 0.5 K/ps in LAMMPS. The melts were cooled under 0.1 GPa, which was then released. The densities and neighbours are the potential's, at 300 K, over the 16 that stayed amorphous. The mean coordination counts an atom's neighbours, which lie within 1.18 times the sum of the covalent radii. The neighbours are counted in the same way. The rest are means over small cells, which the potential quenched faster. r²SCAN-D3 in the DFT code relaxed the atoms without spin, in a cell whose volume the potential had set, and HSE06 was run on the result. A gap lies between a cell's highest filled and lowest empty levels at Γ. The gap without tail states leaves about four orbitals per hundred atoms out of each band. The formation energy is from the elements' crystals, with no correction. The quench is many orders of magnitude faster than any real melt's, and the glass has no hydrogen or pores, so a deposited film may be denser or lighter. This composition may crystallise or unmix when it is really melted. In tests r²SCAN-D3 lowered the potential's resting cells by 20 to 75 meV/atom, so the potential's structures are approximate.", "check_against_measurements": {"summary": "This method's density was compared with 44 bulk chalcogenide glasses. It was 5% low on average and 12% low at worst, and a change between any two was off by 4.4% (root mean square). Between like glasses of one series it did no better than keeping the volume of an atom constant. The error follows the composition, for a reason that is unchecked. Ge–As–Se glasses with at most 25% Ge and at least 60% Se were 6 to 10% too light and GeS₂ 12%, while selenides with 33 to 40% Ge were within 2%, glasses with Ga within about 3%, and tellurides 0 to 5% too light. The number density is the same quantity over the known mean mass, so it has the same errors. No deposited film was compared, and nor was any gap, formation energy or coordination number.", "properties": {"density": {"bar": "met", "least_change_taken_as_resolved": "13%"}, "number density": {"bar": "met", "least_change_taken_as_resolved": "13%"}}}, "density_g_per_cm3": {"mean": 5.492, "standard_error": 0.007}, "atoms_per_nm3": {"mean": 30.296, "standard_error": 0.039}, "mean_coordination": {"mean": 2.569, "standard_error": 0.011}, "formation_energy_ev_per_atom": {"mean": 0.113, "standard_error": 0.002}, "r2scan_gap_ev": {"mean": 0.529, "standard_error": 0.062}, "r2scan_gap_without_tail_states_ev": {"mean": 0.979, "standard_error": 0.022}, "hse06_gap_ev": {"mean": 0.777, "standard_error": 0.086}, "hse06_gap_without_tail_states_ev": {"mean": 1.301, "standard_error": 0.024}, "each_glass_density_g_per_cm3": [5.504, 5.5, 5.469, 5.469, 5.485, 5.492, 5.547, 5.525, 5.459, 5.481, 5.479, 5.448, 5.501, 5.463, 5.508, 5.537], "neighbours": {"As": {"As": {"number": 1.226, "distance_angstrom": 2.517}, "Te": {"number": 1.828, "distance_angstrom": 2.684}}, "Te": {"As": {"number": 0.984, "distance_angstrom": 2.684}, "Te": {"number": 1.324, "distance_angstrom": 2.924}}}, "small_cells": {"asked": 6, "relaxed": 6, "with_hse06": 6, "whose_relaxation_ended_early": 0, "with_crystalline_order": 0}, "run_times": ["a learned potential's quench at 0.5 K/ps in LAMMPS, 4 melts to a run, 4 runs (400 atoms): 6,215 to 6,298 s each on 4 vCPUs (AMD EPYC).", "a learned potential's quench of 6 small cells in LAMMPS (80 atoms): 223 s on 4 vCPUs (AMD EPYC).", "r²SCAN-D3 relaxation, 6 runs (80 atoms): 225 to 661 s each on 16 vCPUs (Intel Xeon).", "r²SCAN-D3 single point, 6 runs (80 atoms): 19 to 65 s each on 16 vCPUs (AMD EPYC, Intel Xeon).", "HSE06 single point, 6 runs (80 atoms): 413 to 575 s each on 16 vCPUs (Intel Xeon)."]}